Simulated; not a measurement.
{"formula": "Bi3Ga5O12", "space_group": "Ia-3d", "property": "point defect", "of": {"defect": "interstitial O"}, "method": {"name": "r²SCAN supercell at one k-point, searched from several starting structures in PBEsol, corrected for its size, and set against HSE06's band edges", "program": "VASP 6.6.1, with our DFT code for the band edges and the permittivity, and pydefect 0.10.1 for the correction"}, "notes": ["Only its likeliest places were calculated, so a lower one may have been missed. Only the nearest neighbours are listed, so longer bonds may be left out. In such a compound of Bi, HSE06's gap may be too wide as well as too narrow, and the levels' depths err with it. The edges' error also passes into the formation energies of charged states, and of those with a shallow or localised carrier.", "The remaining notes are on the crystal's structure and ground state.", "With spin–orbit coupling a gap in r²SCAN is usually too narrow, so it needn't be nearer the real one than the gap without."], "caution": "Some of these results are doubtful; see the notes after them.", "structure": {"cell": {"a": 12.534}, "sites": [["Bi", "24c", 0.125, 0, 0.25], ["Ga", "16a", 0, 0, 0], ["Ga", "24d", 0.375, 0, 0.25], ["O", "96h", 0.0311, 0.0514, 0.6478]], "relaxed_in": "r²SCAN", "starting_structure": "a calculated one from the Alexandria database"}, "values": {"host_band_gap_eV": 4.41, "stable_charges": [0, -2], "further_charges_may_be_stable": true, "transition_levels": [{"charges": "0/-2", "above_valence_band_eV": 1.47, "below_conduction_band_eV": 2.94}], "formation_energy_with_fermi_level_at_valence_band_top_eV": {"0": 3.02, "-2": 5.97}, "formation_energy_with_fermi_level_in_mid_gap_eV": 1.56, "growth_for_these_energies": {"favours_the_defect": "most", "chemical_potentials_from_elements_at_0_K_eV": {"O": -1.1}, "in_equilibrium_with": ["the phases into which the crystal would decompose, in its place", "O₂ gas at 1000 K and 1 bar"]}, "opposite_growth": {"chemical_potentials_from_elements_at_0_K_eV": {"O": -2.14}, "in_equilibrium_with": ["the phases into which the crystal would decompose, in its place", "elemental Bi", "solid Bi₂O₃ from the Materials Project"], "adds_to_formation_energy_eV": 1.04}}, "ground_state": {"method": "r²SCAN", "program": "our DFT code", "energy_above_hull_meV_per_atom": 25, "magnetic_order": "none"}, "notes_on_the_results": {"notes": ["Charges from +2 to −2 were calculated, in a supercell of 80 atoms whose images lie 10.9 Å apart. There, at one mean-value k-point, away from Γ, VASP relaxed 16 defect structures with PBEsol, and then, with r²SCAN, the best at each charge that the defect held. A relaxation stops, often at its first step in the second functional, once it is predicted to gain under 4 meV more in the first or 8 meV in the second, and that gain is counted. One that runs out of steps may have up to 50 meV left. The size correction (after Kumagai and Oba) uses a static permittivity of 54.", "Aligned by the mean electrostatic potential, HSE06's valence-band top lies 0.55 eV below r²SCAN's, and its conduction-band bottom 0.21 eV above r²SCAN's, whose gap is 3.65 eV with the supercell's settings. These values leave out spin–orbit coupling, which narrows the ground state's gap by 0.59 eV. Unless it is said below, a deep level stays put while those edges move, so its depth changes by that edge's shift.", "The level (0/−2) takes more than one electron at once (negative U), and there the charge −1 lies 0.22 eV higher with its hole self-trapped (and its self-interaction taken out).", "At a charge of −2, it has 2 Ga at 1.89 Å, 2 O at 2.30 Å and 2 Bi at 2.31 to 2.33 Å. At a charge of 0, it has 1 O at 1.50 Å.", "These energies put the crystal 25 meV per atom above its competing phases of other formulas, which is within the functional's error, so it is taken as level with them, which narrows the chemical potentials' range or fixes them. From its element at 0 K, whatever else that would form, it costs 1.10 eV less.", "The following capture's numbers are only for information, and aren't settled, since one of its two states is never stable. At a charge of −1 the defect can capture an electron from the conduction-band bottom, which frees 3.15 eV. The atoms then move, by 6.6 amu^½ Å in mass-weighted distance, and give 1.34 eV to phonons, so the emission peaks at 1.82 eV. Of that relaxation, 0.32 eV is the correction for the cell's size, mostly for the ions' polarisation beyond it. The motion and its forces are only those within the cell. By the forces that set off that motion, the phonons' mean energy is 57 meV, and so the Huang–Rhys factor is 23. That makes the band 0.65 eV wide at half its height in the cold, and 0.73 eV at 300 K. The two states' parabolas cross 0.62 eV up, which is the classical barrier to capture without light. Any error in HSE06's gap passes into these energies. This capture is at the level (−1/−2), 1.25 eV above the valence-band top and 3.15 eV below the conduction-band bottom. That isn't among the levels above, since the state at a charge of −1 misses being stable by 0.22 eV where it comes nearest. In that state the hole traps itself. It is shared by two O, which close from 2.30 to 2.15 Å and hold 49% and 27% of its orbital.", "At a charge of +1, r²SCAN's own state would be stable. It is left out, since this method can't put a further hole's energy on the same footing as the trapped first one's, so the defect may well turn positive.", "These further numbers aren't settled. States at a charge of +2 and +1 aren't counted, since this method can't put a further, loosely held hole on the same footing as the trapped first one. If they are counted, then by r²SCAN's own states, at +2, +1, 0, −1 and −2, without the trapped one, (+2/+1) lies 0.59 eV above the valence-band top, and (+1/0) lies 0.74 eV above the valence-band top.", "With the Fermi level at the valence-band top, the formation energy is 4.72 eV at a charge of −1. By these runs that charge is never stable.", "O₂ is taken as no richer than at 1000 K and 1 bar, and all else is at 0 K. With the Fermi level less than 1.42 eV below the conduction-band bottom its energy is below zero, so it would form until it had pushed the Fermi level back.", "The remaining notes are on the crystal's structure and ground state.", "The ground state's band edges weren't searched for again with spin–orbit coupling, so its gap with that may be too wide.", "Without spin–orbit coupling, a wide gap in r²SCAN of an oxide of Bi is typically within about 10% of the measured edge of absorption."], "on_the_method": {"known_error": "This sort of defect wasn't checked systematically, but donors' levels deeper than 0.1 eV were 0.4 eV from measured ones on average, and anion vacancies' 0.6 eV; formation energies were 0.5 eV off for Schottky and Frenkel pairs, nearly all in halides, and a like calculation of neutral oxygen vacancies was 0.8 eV off."}}, "run_times": {"this_property": ["Our DFT code, r²SCAN single point (80 atoms, 3×3×3 k-mesh): 11 s on 16 vCPUs (AMD EPYC).", "Our DFT code, HSE06 single point with band energies (80 atoms, 2×2×2 k-mesh, bands at 2 k-points): 6.7 min on 32 vCPUs (Intel Xeon).", "Our DFT code, r²SCAN single point with band energies (80 atoms, 3×3×3 k-mesh, bands at 4 k-points): 14 s on 16 vCPUs (AMD EPYC).", "Our DFT code, r²SCAN DFPT Γ-point phonons, permittivity and Born charges with their ground state (80 atoms, 3×3×3 k-mesh, further k-points of its own for the field's response): 8.0 min on 16 vCPUs (AMD EPYC).", "pydefect, finite-size charge corrections, 24 runs: 2 to 4 s each on 4 vCPUs (AMD EPYC), summing to 58 s.", "Its runs, timed or not, include those on the perfect crystal, and any on an element, but not those behind its hull of competing phases."]}}